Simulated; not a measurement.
{"formula": "Hf3MnN", "space_group": "Cmcm", "property": "relaxed structure and formation energy", "method": {"name": "r²SCAN", "program": "dft", "known_error": "On magnetic metals in our tests, it missed measured formation enthalpies by 0.08 eV per atom and volumes by 2% on average. Its competing phases and elements may have used any of our builds. Put on one zero, their energies agreed within 0.13 meV per atom in nine of ten, but about one magnetic run in fifty ended in another state."}, "notes": ["A learned potential took the relaxation's first steps, and DFT finished it. No distortion of lower symmetry was looked for, except any that an order of spins or orbitals brings, so the crystal may be unstable against one.", "The values with spin–orbit coupling rest on a further run, with no atom moved and the spins started along c. All the others leave it out.", "The hull is built from a list of measured and predicted phases of these elements, in the same method. Most of those were relaxed by a learned potential and then loosely by DFT, which in a few left the potential's cell as it was.", "In our tests the cohesive energies of 22 transition metals missed by 0.4 eV per atom on average, and a compound carries its elements' errors in proportion.", "The states at the Fermi level are averaged over about 0.1 eV.", "A label such as Hf1 counts that element's sites, in the structure's order.", "The formation energy is relative to hcp Hf, antiferromagnetic δ-Mn (lower in r²SCAN than its usual form) and N₂ molecules.", "Our list of phases has no other structure of this formula, so none was compared.", "r²SCAN can give a metal moments that are too large, or that the real one lacks, and can choose the wrong order."], "structure": {"cell": {"a": 3.234, "b": 11.545, "c": 8.806}, "sites": [["Hf", "4c", 0, 0.0456, 0.25], ["Hf", "8f", 0, 0.3695, 0.0468], ["Mn", "4c", 0, 0.7439, 0.25], ["N", "4a", 0, 0, 0]], "relaxed_in": "r²SCAN", "before_relaxation": {"source": "a calculated one, made by putting other elements into a structure from the Materials Project or the Crystallography Open Database and relaxing it with the learned potential PET-OMat", "space_group": "Cmcm", "cell": {"a": 3.248, "b": 11.285, "c": 8.559}, "sites": [["Hf", "4c", 0, 0.0611, 0.25], ["Hf", "8f", 0, 0.3645, 0.0579], ["Mn", "4c", 0, 0.7395, 0.25], ["N", "4a", 0, 0, 0]]}}, "values": {"formation_energy_eV_per_atom": -0.849, "energy_above_hull_meV_per_atom": 37, "cohesive_energy_eV_per_atom": 6.27, "band_gap_eV": 0.0, "states_at_fermi_level_per_eV_per_atom": 0.66, "unenhanced_sommerfeld_coefficient_mJ_per_K2_per_mol_of_atoms": 1.56, "density_g_per_cm3": 12.21, "volume_Å3_per_atom": 16.44, "magnetic_order": "antiferromagnetic", "kind_of_order_is_decided_in_this_method": true, "net_moment_μB_per_formula_unit": 0.0, "formation_energy_with_spin_orbit_eV_per_atom": -0.852, "band_gap_with_spin_orbit_eV": 0.0, "states_at_fermi_level_with_spin_orbit_per_eV_per_atom": 0.65, "dimensions_of_bonding": 3, "is_polar": false, "nearest_neighbours_Å": {"Hf–N": 2.25, "Hf–Mn": 2.8}, "neighbours": {"Hf1": "2 N at 2.26 Å (153° apart), 2 Mn at 2.80 Å and 10 Hf (4 at 3.15 and 6 at 3.23 Å)", "Hf2": "2 N at 2.25 Å (92° apart), 3 Mn (2 at 2.81 and 1 at 2.92 Å) and 10 Hf at 3.12 to 3.58 Å", "Mn": "8 Hf (2 at 2.80, 4 at 2.81 and 2 at 2.92 Å) and 2 Mn at 3.23 Å", "N": "6 Hf (4 at 2.25 and 2 at 2.26 Å) [NHf₆ octahedron]"}, "lowest_mixture_of_other_formulas": [{"formula": "Hf3N", "space_group": "P6_322", "share_of_atoms": 0.533, "formation_energy_eV_per_atom": -1.051, "structure_is_from": "Alexandria"}, {"formula": "HfMn2", "space_group": "P6_3/mmc", "share_of_atoms": 0.3, "formation_energy_eV_per_atom": -0.192, "structure_is_from": "the Materials Project"}, {"formula": "Hf3N2", "space_group": "R-3m", "share_of_atoms": 0.167, "formation_energy_eV_per_atom": -1.608, "structure_is_from": "the Materials Project"}], "energy_above_that_mixture_meV_per_atom": 37}, "run_times": {"relaxation_and_ground_state": ["The learned potential PET-OMat, first guess at the structure, which DFT may not use (10 atoms): 7 s on 4 vCPUs (Intel Xeon).", "r²SCAN single point, 5 runs (10 atoms, spin-polarised): from 20 s (180 k-points, light settings) to 54 s (600 k-points) on 4 vCPUs (Intel Xeon), summing to 3.0 min.", "r²SCAN single point, 10 runs (spin-polarised): from 27 s (20 atoms, 90 k-points, light settings) to 1.9 min (40 atoms, 48 k-points, light settings) on 16 vCPUs (Intel Xeon), summing to 8.7 min.", "r²SCAN relaxation, 2 runs (10 atoms, 288 k-points, spin-polarised): 22 s (5 steps) and 46 s (9 steps) on 16 vCPUs (AMD EPYC).", "r²SCAN single point with band energies (10 atoms, 600 k-points, bands at 238 k-points, spin-polarised): 1.7 min on 16 vCPUs (Intel Xeon).", "r²SCAN single point with density of states (10 atoms, 108 k-points, 864-point k-mesh for the density of states, spin-polarised): 45 s on 16 vCPUs (Intel Xeon).", "r²SCAN+SOC single point with density of states (10 atoms, 108 k-points, 864-point k-mesh for the density of states): 3.0 min on 16 vCPUs (Intel Xeon).", "Together these used 4.3 vCPU-hours."]}}